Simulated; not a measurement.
{"formula": "BaHo2CuO5", "space_group": "Pnma", "property": "altermagnetism and spin splitting", "method": {"name": "r²SCAN+U (U = 3 eV on Cu)", "program": "our DFT code", "known_error": "Its classing of a given order agreed with a second analysis for all 137 antiferromagnets in our tests, so it is as sure as the calculated order and structure."}, "notes": ["In the calculated order, spins are opposed in half of the Cu–Cu pairs at 5.03 Å and in all at 5.64 Å. The real crystal's pattern can be another.", "The class leaves out the moments of the 4f electrons that are held in the core, and so holds only while those have no order of their own.", "The remaining notes are on the crystal's structure and ground state.", "Ho is calculated as trivalent, with its 4f electrons held in the core, so their moment and levels are left out. Its PAW file is pslibrary's, regenerated with an added f projector that was set by agreement with VASP.", "In our tests on ten oxides and oxychlorides of divalent Cu, the gap in r²SCAN with a U missed measured ones by 0.4 eV on average, and was from 1.0 too narrow to 0.4 too wide.", "r²SCAN+U can choose the wrong magnetic order, or give one to a crystal that really has none."], "values": {"is_altermagnet_without_4f_moments": false, "largest_spin_moment_within_a_sphere_without_4f_moments_μB": 0.65, "best_other_order_less_best_altermagnet_meV_per_magnetic_atom": -2.5}, "structure": {"cell": {"a": 12.109, "b": 5.638, "c": 7.105}, "sites": [["Ba", "4c", 0.0954, 0.25, 0.0698], ["Ho", "4c", 0.2119, 0.25, 0.616], ["Ho", "4c", 0.426, 0.25, 0.8972], ["Cu", "4c", 0.3399, 0.25, 0.286], ["O", "4c", 0.3995, 0.25, 0.5827], ["O", "8d", 0.0677, 0.5059, 0.6635], ["O", "8d", 0.2275, 0.0037, 0.3569]], "relaxed_in": "r²SCAN+U (U = 3 eV on Cu)", "starting_structure": "a measured one from the Crystallography Open Database"}, "ground_state": {"method": "r²SCAN+U", "program": "our DFT code", "energy_above_hull_meV_per_atom": 0, "magnetic_order_without_4f_moments": "antiferromagnetic"}, "notes_on_the_results": {"notes": ["It isn't an altermagnet, since a translation takes one spin's atoms to the other's, which makes the two spins' bands the same at every k-point. Of the orders that were searched, the best altermagnet lies 2.5 meV per Cu higher. That compares the best order of each sort on the structure and k-points of the search's rougher runs, and so leaves out what each gains by relaxing."]}}